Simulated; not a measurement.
{"formula": "CsGd(NH2)4", "space_group": "Cc", "property": "relaxed structure and formation energy", "method": {"name": "r²SCAN", "program": "dft", "known_error": "On compounds other than oxides and halides in our tests, it missed measured formation enthalpies by 0.06 eV per atom and volumes by 1.6% on average. Its competing phases and elements may have used any of our builds. Put on one zero, their energies agreed within 0.13 meV per atom in nine of ten, but about one magnetic run in fifty ended in another state."}, "notes": ["DFT took every step of the relaxation. No distortion of lower symmetry was looked for, except any that an order of spins or orbitals brings, so the crystal may be unstable against one.", "The hull is built from a list of measured and predicted phases of these elements, in the same method. Most of those were relaxed by a learned potential and then loosely by DFT, which in a few left the potential's cell as it was.", "The formation energy leaves out zero-point energy, which matters with so much hydrogen, and in our tests those of compounds rich in N–H bonds lay 0.06 to 0.19 eV per atom below their measured enthalpies.", "A label such as N1 counts that element's sites, in the structure's order.", "Our list of phases has no other structure of this formula, so none was compared.", "The gap in r²SCAN is typically 20 to 30% too narrow, by our tests.", "r²SCAN can choose the wrong magnetic order, or give one to a crystal that really has none."], "structure": {"cell": {"a": 7.285, "b": 18.027, "c": 5.877, "beta": 112.59}, "sites": [["Cs", "4a", 0, 0.1918, 0], ["Gd", "4a", -0.0117, 0.4342, 1.0014], ["N", "4a", 0.2115, 0.3469, 0.9339], ["N", "4a", 0.1839, 0.4585, 0.4331], ["N", "4a", 0.29, 0.0408, 0.071], ["N", "4a", 0.2915, 0.1586, 0.5885], ["H", "4a", 0.1809, 0.3135, 0.784], ["H", "4a", 0.1531, 0.0173, 1.0233], ["H", "4a", 0.1438, 0.1594, 0.5559], ["H", "4a", 0.1854, 0.4246, 0.573], ["H", "4a", 0.2813, 0.0726, 0.9234], ["H", "4a", 0.3378, 0.374, 0.9455], ["H", "4a", 0.3257, 0.4776, 0.4851], ["H", "4a", 0.3566, 0.181, 0.7608]], "relaxed_in": "r²SCAN", "before_relaxation": {"source": "a guess, made by putting other elements into another crystal's structure, and relaxing or resizing it with learned potentials", "space_group": "Cc", "cell": {"a": 7.584, "b": 18.388, "c": 6.102, "beta": 117.07}, "sites": [["Cs", "4a", 0, 0.1941, 0], ["Gd", "4a", 0.0004, 0.4378, 0.9964], ["N", "4a", 0.2011, 0.3475, 0.9345], ["N", "4a", 0.2005, 0.4604, 0.4366], ["N", "4a", 0.3002, 0.0394, 0.0576], ["N", "4a", 0.3024, 0.153, 0.5623], ["H", "4a", 0.1458, 0.3193, 0.7726], ["H", "4a", 0.161, 0.0184, 0.996], ["H", "4a", 0.1643, 0.1393, 0.5394], ["H", "4a", 0.2096, 0.426, 0.5729], ["H", "4a", 0.291, 0.0741, 0.9217], ["H", "4a", 0.3379, 0.3635, 0.9586], ["H", "4a", 0.3402, 0.4807, 0.4967], ["H", "4a", 0.3654, 0.1776, 0.7311]]}}, "values": {"formation_energy_eV_per_atom": -0.594, "energy_above_hull_meV_per_atom": 0, "cohesive_energy_eV_per_atom": 3.63, "band_gap_eV": 3.08, "gap_is_direct": false, "least_direct_gap_eV": 3.15, "density_g_per_cm3": 3.3, "volume_Å3_per_atom": 12.73, "magnetic_order": "antiferromagnetic", "kind_of_order_is_decided_in_this_method": true, "net_moment_μB_per_formula_unit": 0.0, "dimensions_of_bonding": 3, "is_polar": true, "nearest_neighbours_Å": {"N–H": 1.02, "Gd–N": 2.38, "Cs–N": 3.23}, "neighbours": {"Cs": "8 N at 3.23 to 3.94 Å", "Gd": "6 N at 2.38 to 2.53 Å [GdN₆ octahedron, angles 81 to 101°]", "N1 and N4": "2 H at 1.02 Å (103 to 104° apart), 1 Gd at 2.38 to 2.40 Å and 3 Cs (2 at 3.23 to 3.34 and 1 at 3.83 to 3.94 Å)", "N2 and N3": "2 H at 1.02 Å (105° apart), 2 Gd at 2.42 to 2.53 Å (Gd–N–Gd 99°) and 1 Cs at 3.37 to 3.48 Å", "H1, H2, H6, H7 and H8": "1 N at 1.02 Å", "H3": "1 N at 1.02 Å, facing 1 N at 2.95 Å (N–H···N 176°, beyond van der Waals contact)", "H4": "1 N at 1.02 Å, facing 1 N at 2.49 Å (N–H···N 176°)", "H5": "1 N at 1.02 Å, facing 1 N at 2.53 Å (N–H···N 174°)"}, "shortest_distances_of_other_pairs_Å": {"Gd–Gd": 3.78}, "lowest_mixture_of_other_formulas": [{"formula": "Cs3Gd2(NH2)9", "space_group": "R-3c", "share_of_atoms": 0.762, "formation_energy_eV_per_atom": -0.578, "structure_is_by_analogy": true}, {"formula": "NH3", "space_group": "P2_13", "share_of_atoms": 0.191, "formation_energy_eV_per_atom": -0.34, "structure_is_from": "the Materials Project"}, {"formula": "GdN", "space_group": "Fm-3m", "share_of_atoms": 0.048, "formation_energy_eV_per_atom": -1.779, "structure_is_from": "the Materials Project"}], "energy_above_that_mixture_meV_per_atom": -4}, "notes_on_the_results": {"notes": ["Through its 6 N, Gd shares edges with 2 Gd. That count leaves out Cs.", "The formation energy is relative to bcc Cs, ferromagnetic hcp Gd, N₂ molecules and H₂ molecules.", "The band gap is indirect, from a point near k = (0.2, 0, 0.2) to Γ. The least direct gap lies at Γ. Here k is in the reciprocal axes of the conventional cell."]}, "run_times": {"relaxation_and_ground_state": ["The learned potential PET-OMat, first guess at the structure, which DFT may not use (28 atoms): 16 s on 4 vCPUs (AMD EPYC).", "r²SCAN single point (28 atoms, 24 k-points, spin-polarised): 50 s on 4 vCPUs (Intel Xeon).", "r²SCAN single point, 29 runs (spin-polarised): from 8 s (28 atoms, 32 k-points, light settings) to 50 s (28 atoms, 120 k-points) on 16 vCPUs, summing to 12 min.", "r²SCAN relaxation, 4 runs (28 atoms, spin-polarised): from 23 s (20 k-points, 2 steps) to 40 s (20 k-points, 9 steps) on 16 vCPUs, summing to 1.9 min.", "r²SCAN single point with band energies, 2 runs (28 atoms, 120 k-points, spin-polarised): 39 s (bands at 41 k-points) and 99 s (bands at 131 k-points) on 16 vCPUs.", "Together these used 4.4 vCPU-hours."]}}